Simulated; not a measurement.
{"formula": "LiCdCl3", "space_group": "P2_1/m", "property": "band gap", "method": {"name": "HSE06, without phonons or spin–orbit coupling, but for the values that name the coupling", "program": "dft"}, "caution": "The crystal's structure or ground state is in some doubt; see the notes after the results.", "structure": {"cell": {"a": 6.249, "b": 3.852, "c": 9.212, "beta": 98.45}, "sites": [["Li", "2e", 0.1885, 0.25, 0.4444], ["Cd", "2e", 0.3653, 0.25, 0.8308], ["Cl", "2e", -0.0063, 0.25, 0.6617], ["Cl", "2e", 0.5227, 0.25, 0.3409], ["Cl", "2e", 0.7447, 0.25, -0.0007]], "relaxed_in": "r²SCAN+rVV10", "starting_structure": "a calculated one from the Alexandria database"}, "values": {"band_gap_eV": 5.21, "gap_type": "direct", "valence_top_at": "Γ", "conduction_bottom_at": "Γ", "least_direct_gap_eV": 5.21, "band_gap_with_spin_orbit_eV": 5.2}, "ground_state": {"method": "r²SCAN+rVV10", "program": "dft", "energy_above_hull_meV_per_atom": 19, "band_gap_eV": 4.41, "magnetic_order": "none"}, "notes_on_the_results": {"notes": ["The gap with spin–orbit coupling is HSE06's, less the 0.01 eV that the coupling takes from the gap in r²SCAN on this structure.", "The remaining notes are on the crystal's structure and ground state.", "The crystal's relaxation moved far from the starting structure."], "on_the_method": {"known_error": "In our tests on ten ionic halides to which it gave 4 to 6 eV, HSE06 was 1.1 to 2.6 eV narrower than the measured band gap."}}, "run_times": {"this_property": ["HSE06 single point with band energies (10 atoms, 30 k-points, bands at 8 k-points): 20 s on 16 vCPUs (Intel Xeon).", "r²SCAN single point, 2 runs (10 atoms): 8 s (48 k-points) and 17 s (168 k-points) on 4 vCPUs (Intel Xeon).", "r²SCAN single point with band energies (10 atoms, 48 k-points, bands at 108 k-points): 7 s on 16 vCPUs (Intel Xeon).", "r²SCAN single point with band energies (10 atoms, 48 k-points, bands at 23 k-points): 9 s on 4 vCPUs (Intel Xeon).", "r²SCAN+SOC single point with band energies (10 atoms, 48 k-points, with a search for the band edges over many further k-points): 10 s on 16 vCPUs (Intel Xeon).", "Together these used 12 vCPU-minutes.", "Of these, the runs added for a study of the band edges with spin–orbit coupling (methods run: r²SCAN, r²SCAN+SOC) used 6.8 vCPU-minutes.", "A calculation may also rest on runs that weren't added for it."]}}